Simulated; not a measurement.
{"material": "amorphous SiO₂/largely crystalline HfO₂ with an oxide layer of 75% Mg and 25% Ta", "family": "dipole layers between amorphous silica and largely crystalline hafnia", "design": {"dopant": "Mg", "codopant": "Ta", "share": 25}, "added_cations_1e14_per_cm2": {"Mg": 5.44, "Ta": 1.81}, "method": "Learned potentials made this structure. NEP89 quenched the two films, and PET-MAD relaxed them, and then, with every mass set to 25 u, melted the middle of the stack at 5000 K, held it at 3200 K for 4.5 ps, cooled it to 1400 K in 9 ps and then to 100 K, and relaxed it. r²SCAN at 500 eV (PAW, Γ point, dipole correction) then relaxed it for up to 12 steps, towards 0.12 eV/Å. Atoms tagged 0 stayed where the potentials put them, and those tagged 2 moved as one body. The undoped stacks' and crystalline oxides' values were calculated beforehand in the DFT code, with the same PAW files. A threshold shift is the vacuum step of a blank, which is the same stack with a layer of HfO₂, less this stack's.", "check_against_measurements": "This method missed its check: for six elements, differences between mean shifts were 0.32 V off, where 0.25 was allowed and predicting no change gives 0.44. That supports a large change's direction, and not its size. The other quantities are unchecked.", "limits": "There is no silicon channel, gate metal or fixed charge, and the layer was put at the interface by hand. The potentials have no explicit long-range electrostatics. PET-MAD's energies favour large dipoles more than r²SCAN's do, so it probably exaggerates differences between layers. The slab's free faces can set its gap. The melt's height is fixed by an assumed volume for each oxide, which the added thickness mostly repeats.", "note": "This is one small glass. Its step scatters from glass to glass by 0.6 to 1.2 V, depending on the layer, so only the mean of many is a prediction. A state's shares are as the DFT code divides it among the atoms, and another division would give other shares.", "zero_of_the_shifts": "The blank only adds HfO₂ to HfO₂, which should shift nothing, yet its vacuum step lies 0.26 ± 0.05 V from that of the stack with no layer, for an unknown cause. So the zero of these shifts is unsure by about that much, and those from the blank were mostly more negative than the measured ones.", "threshold_shift_of_all_cells_V": {"mean": -0.267, "standard_error": 0.081, "cells": 128, "mean_from_the_stack_with_no_layer": -0.003}, "r2SCAN": {"vacuum_step_hafnia_less_silica_eV": -1.336, "slab_gap_eV": 4.061, "highest_filled_state_shares": {"Si": 0.0, "O": 0.94, "Hf": 0.05, "Ta": 0.0, "Mg": 0.0}, "lowest_empty_state_shares": {"Si": 0.0, "O": 0.39, "Hf": 0.61, "Ta": 0.0, "Mg": 0.0}, "threshold_shift_V": -0.19, "largest_force_left_eV_per_angstrom": 0.081, "dopants": {"Mg": {"effective_coordination_number": 4.25, "oxygen_bond_angstrom": 2.023, "share_of_its_oxygens_on_Si": 0.52, "share_of_its_oxygens_on_Hf": 0.57}, "Ta": {"effective_coordination_number": 4.5, "oxygen_bond_angstrom": 1.898, "share_of_its_oxygens_on_Si": 0.25, "share_of_its_oxygens_on_Hf": 0.5}}, "Si_O_Si_bridges": 40, "oxygens_on_one_Si": 16, "O_O_bonds": 0}, "structure_from_the_learned_potentials": {"cell_angstrom": [10.5, 10.5, 29.0], "elements": "Si Si O O Si O Si O Si Si O O O O O O Si O O Si O O Si O O O O O Si O O O O Si O O Si Si O O Si O Si Si O O Si Si O O O O O O Si O O O O O O O Si O O Si O Si Si O O Si O O O Hf Hf O Hf Hf O Hf Hf O O O O O O Hf O O O O O O O O O Hf Hf O O O Hf Hf O O O Hf O O O O Hf O Hf O O Hf Hf O Hf Hf Hf Hf O O O O O Hf O Hf O O O O O Hf O O O Hf Ta O O Mg O O Mg Mg Mg O Ta Mg Mg O O O O O O", "tags": "1010111100011110001000011011000000011001111000111010100111000110000100011122122211121221221112212221211211121222212111221211212111222211212111221111111111111111111", "positions_angstrom": [[9.868, 4.705, 10.987], [3.743, 7.962, 6.464], [9.97, 0.172, 13.656], [6.683, 7.696, 8.359], [0.608, 4.269, 13.966], [1.164, 7.802, 9.79], [8.322, 10.432, 13.39], [2.755, 5.655, 9.554], [7.82, 4.75, 7.517], [2.595, 2.684, 7.794], [5.491, 1.182, 6.63], [3.432, 2.683, 12.391], [7.588, 9.129, 12.64], [4.851, 1.182, 14.088], [6.554, 9.67, 10.229], [7.615, 5.301, 9.036], [2.109, 6.927, 8.774], [10.08, 1.79, 8.63], [6.693, 7.115, 10.737], [6.416, 6.373, 9.244], [4.412, 10.348, 8.592], [3.906, 3.559, 8.113], [4.159, 0.345, 7.056], [7.864, 1.244, 12.533], [7.887, 10.37, 14.959], [9.396, 4.462, 7.354], [2.729, 0.195, 12.895], [4.824, 0.792, 11.238], [6.806, 7.455, 6.747], [1.114, 6.364, 7.642], [6.284, 1.548, 9.127], [2.072, 2.208, 9.23], [2.573, 7.153, 5.612], [4.028, 4.717, 9.234], [5.128, 5.672, 8.581], [0.363, 3.992, 9.923], [10.013, 7.686, 9.827], [6.64, 1.864, 7.561], [7.368, 5.939, 6.492], [4.105, 5.285, 12.702], [8.345, 3.449, 15.777], [9.71, 6.207, 10.406], [9.533, 6.131, 16.131], [9.496, 8.738, 6.819], [3.752, 9.564, 6.164], [1.523, 3.654, 7.12], [3.98, 1.142, 12.694], [0.545, 2.384, 9.807], [4.688, 4.025, 10.488], [0.493, 5.216, 5.424], [8.59, 3.746, 11.201], [6.892, 3.44, 7.284], [7.015, 2.598, 16.191], [9.544, 8.254, 8.38], [1.056, 6.641, 6.05], [9.038, 8.608, 10.736], [10.355, 5.223, 15.082], [0.182, 1.727, 11.205], [3.296, 7.754, 8.028], [2.926, 1.389, 6.903], [8.011, 1.134, 7.164], [9.541, 2.525, 16.316], [4.518, 3.857, 12.086], [10.473, 7.84, 5.867], [5.292, 7.533, 6.132], [9.605, 1.288, 7.136], [10.063, 10.273, 6.754], [5.43, 0.258, 9.834], [0.107, 3.94, 6.416], [7.954, 8.522, 6.277], [10.096, 2.412, 6.028], [7.436, 8.586, 11.098], [2.577, 7.764, 18.45], [3.033, 6.268, 16.306], [1.864, 3.947, 21.759], [8.584, 0.446, 23.141], [6.893, 1.852, 18.042], [4.582, 7.452, 21.565], [3.337, 0.448, 23.15], [5.998, 2.198, 22.04], [3.128, 9.326, 16.27], [1.361, 9.405, 17.732], [0.14, 1.03, 15.686], [9.834, 3.95, 21.555], [0.578, 2.26, 19.959], [9.833, 0.449, 21.558], [4.633, 2.202, 23.517], [5.215, 9.17, 19.82], [4.583, 0.452, 21.563], [0.75, 5.698, 22.04], [0.574, 5.755, 19.867], [8.178, 3.591, 14.211], [3.29, 2.282, 19.733], [9.832, 7.45, 21.556], [1.863, 7.45, 21.76], [0.689, 3.94, 17.966], [9.881, 2.201, 23.515], [7.441, 9.199, 23.564], [7.44, 5.694, 23.57], [8.061, 9.146, 16.52], [5.998, 9.198, 22.042], [6.007, 8.9, 16.322], [5.815, 2.063, 19.89], [2.19, 2.199, 23.576], [9.692, 7.211, 19.355], [1.869, 2.196, 18.24], [6.114, 3.972, 18.17], [2.191, 9.199, 23.575], [8.503, 5.446, 19.494], [3.335, 7.449, 23.152], [7.112, 0.448, 21.749], [4.583, 3.956, 21.565], [1.863, 0.449, 21.762], [3.253, 5.563, 19.62], [0.75, 2.198, 22.044], [2.054, 1.465, 16.177], [6.955, 5.793, 18.262], [4.667, 7.178, 14.593], [9.882, 9.195, 23.515], [8.587, 7.445, 23.142], [9.844, 3.858, 19.47], [7.44, 2.196, 23.564], [4.398, 0.524, 19.444], [4.276, 7.355, 19.52], [0.749, 9.198, 22.044], [1.999, 5.569, 17.999], [7.113, 3.948, 21.75], [3.171, 3.863, 17.778], [7.97, 0.105, 17.987], [0.144, 9.022, 19.403], [7.11, 7.446, 21.757], [3.335, 3.948, 23.151], [9.882, 5.696, 23.512], [8.586, 3.946, 23.14], [5.05, 0.994, 17.583], [8.055, 7.644, 18.241], [4.632, 5.699, 23.527], [0.029, 6.575, 17.414], [2.19, 5.699, 23.571], [4.477, 3.894, 19.384], [0.344, 0.826, 17.845], [8.38, 4.946, 16.662], [4.634, 9.201, 23.521], [5.996, 5.696, 22.048], [4.419, 7.949, 16.259], [2.136, 4.554, 14.317], [0.081, 4.735, 12.49], [9.242, 2.653, 12.768], [5.953, 3.306, 12.492], [2.6, 0.123, 18.708], [6.194, 2.712, 14.323], [3.912, 0.701, 15.814], [9.562, 0.664, 19.349], [10.361, 9.534, 16.312], [3.798, 5.396, 14.608], [1.004, 0.832, 12.619], [7.071, 2.505, 11.161], [5.223, 6.902, 17.761], [5.78, 5.831, 19.952], [0.374, 2.64, 13.995], [8.686, 7.376, 15.646], [8.509, 2.457, 19.14], [4.959, 4.161, 15.128]]}, "structure_after_r2SCAN": {"cell_angstrom": [10.5, 10.5, 29.0], "elements": "Si Si O O Si O Si O Si Si O O O O O O Si O O Si O O Si O O O O O Si O O O O Si O O Si Si O O Si O Si Si O O Si Si O O O O O O Si O O O O O O O Si O O Si O Si Si O O Si O O O Hf Hf O Hf Hf O Hf Hf O O O O O O Hf O O O O O O O O O Hf Hf O O O Hf Hf O O O Hf O O O O Hf O Hf O O Hf Hf O Hf Hf Hf Hf O O O O O Hf O Hf O O O O O Hf O O O Hf Ta O O Mg O O Mg Mg Mg O Ta Mg Mg O O O O O O", "tags": "1010111100011110001000011011000000011001111000111010100111000110000100011122122211121221221112212221211211121222212111221211212111222211212111221111111111111111111", "positions_angstrom": [[9.806, 4.648, 10.946], [3.743, 7.962, 6.464], [9.873, -0.044, 13.526], [6.683, 7.696, 8.359], [0.479, 4.048, 13.92], [1.151, 7.783, 9.795], [8.22, 10.318, 13.299], [2.756, 5.654, 9.554], [7.82, 4.75, 7.517], [2.595, 2.684, 7.794], [5.491, 1.182, 6.63], [3.315, 2.504, 12.255], [7.469, 9.014, 12.611], [4.689, 1.011, 13.996], [6.592, 9.641, 10.158], [7.615, 5.301, 9.036], [2.109, 6.927, 8.774], [10.08, 1.79, 8.63], [6.65, 7.079, 10.735], [6.416, 6.373, 9.244], [4.412, 10.348, 8.592], [3.906, 3.559, 8.113], [4.159, 0.345, 7.056], [7.79, 1.12, 12.419], [7.816, 10.293, 14.884], [9.396, 4.462, 7.354], [2.637, -0.009, 12.696], [4.812, 0.685, 11.196], [6.806, 7.455, 6.747], [1.114, 6.364, 7.642], [6.284, 1.548, 9.127], [2.072, 2.208, 9.23], [2.573, 7.153, 5.612], [4.028, 4.717, 9.234], [5.128, 5.672, 8.581], [0.341, 3.972, 9.902], [10.0, 7.654, 9.821], [6.64, 1.864, 7.561], [7.368, 5.939, 6.492], [3.887, 5.094, 12.626], [8.183, 3.232, 15.654], [9.696, 6.175, 10.412], [9.324, 5.918, 15.99], [9.496, 8.738, 6.819], [3.752, 9.564, 6.164], [1.523, 3.654, 7.12], [3.873, 0.971, 12.578], [0.545, 2.37, 9.797], [4.678, 3.958, 10.449], [0.493, 5.216, 5.424], [8.519, 3.683, 11.103], [6.892, 3.44, 7.284], [6.852, 2.382, 16.057], [9.544, 8.254, 8.38], [1.056, 6.641, 6.05], [9.016, 8.564, 10.738], [10.22, 5.02, 15.003], [0.151, 1.69, 11.174], [3.296, 7.754, 8.028], [2.926, 1.389, 6.903], [8.011, 1.134, 7.164], [9.366, 2.316, 16.211], [4.395, 3.696, 12.016], [10.473, 7.84, 5.867], [5.292, 7.533, 6.132], [9.605, 1.288, 7.136], [10.063, 10.273, 6.754], [5.452, 0.214, 9.801], [0.107, 3.94, 6.416], [7.954, 8.522, 6.277], [10.096, 2.412, 6.028], [7.406, 8.534, 11.058], [2.341, 7.519, 18.302], [2.849, 6.057, 16.185], [1.58, 3.672, 21.574], [8.3, 0.171, 22.956], [6.657, 1.602, 17.877], [4.299, 7.177, 21.381], [3.053, 0.173, 22.966], [5.714, 1.923, 21.856], [2.912, 9.103, 16.112], [1.132, 9.141, 17.57], [-0.102, 0.784, 15.546], [9.551, 3.675, 21.37], [0.311, 1.995, 19.776], [9.55, 0.174, 21.374], [4.349, 1.927, 23.332], [4.967, 8.91, 19.649], [4.299, 0.177, 21.378], [0.467, 5.423, 21.856], [0.32, 5.489, 19.695], [8.046, 3.392, 14.092], [3.045, 2.025, 19.55], [9.548, 7.174, 21.371], [1.58, 7.175, 21.576], [0.458, 3.697, 17.81], [9.598, 1.926, 23.33], [7.158, 8.924, 23.38], [7.157, 5.419, 23.385], [7.87, 8.913, 16.362], [5.714, 8.923, 21.858], [5.83, 8.691, 16.103], [5.566, 1.798, 19.71], [1.907, 1.924, 23.392], [9.45, 6.959, 19.189], [1.624, 1.943, 18.072], [5.883, 3.726, 17.999], [1.908, 8.924, 23.391], [8.253, 5.204, 19.333], [3.052, 7.174, 22.968], [6.829, 0.173, 21.564], [4.299, 3.681, 21.38], [1.579, 0.174, 21.578], [3.01, 5.305, 19.432], [0.466, 1.923, 21.86], [1.823, 1.201, 16.024], [6.718, 5.546, 18.102], [4.437, 6.978, 14.434], [9.598, 8.92, 23.33], [8.303, 7.17, 22.957], [9.592, 3.607, 19.291], [7.156, 1.921, 23.379], [4.149, 0.264, 19.262], [4.033, 7.101, 19.342], [0.466, 8.923, 21.859], [1.765, 5.315, 17.834], [6.83, 3.673, 21.566], [2.939, 3.61, 17.589], [7.746, -0.149, 17.835], [-0.076, 8.756, 19.268], [6.826, 7.171, 21.572], [3.052, 3.673, 22.967], [9.598, 5.421, 23.327], [8.302, 3.671, 22.955], [4.819, 0.739, 17.409], [7.839, 7.397, 18.047], [4.349, 5.424, 23.342], [-0.194, 6.364, 17.273], [1.906, 5.424, 23.387], [4.231, 3.638, 19.191], [0.096, 0.559, 17.676], [8.188, 4.73, 16.522], [4.351, 8.926, 23.337], [5.712, 5.421, 21.864], [4.223, 7.752, 16.092], [2.009, 4.24, 14.304], [-0.002, 4.582, 12.455], [9.165, 2.528, 12.63], [5.828, 3.162, 12.445], [2.358, -0.125, 18.532], [6.052, 2.506, 14.23], [3.686, 0.488, 15.664], [9.319, 0.424, 19.18], [10.148, 9.252, 16.161], [3.64, 5.158, 14.532], [0.909, 0.666, 12.534], [6.979, 2.468, 11.08], [5.027, 6.709, 17.59], [5.523, 5.571, 19.767], [0.208, 2.43, 13.92], [8.474, 7.143, 15.455], [8.252, 2.217, 18.976], [4.849, 3.966, 15.035]]}, "run_times": ["melt and quench of 2 cells with the learned potential PET-MAD, 64 runs (163 atoms): 2,509 to 5,820 s each on 4 vCPUs (AMD EPYC, Intel Xeon).", "r²SCAN relaxation, 128 runs (163 atoms): 96 to 949 s each on 16 vCPUs (AMD EPYC, Intel Xeon).", "HSE06 single point, 4 runs (163 atoms): 372 to 1,101 s each on 16 vCPUs (AMD EPYC, Intel Xeon)."]}